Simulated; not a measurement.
{"formula": "PbNi3(P2O7)2", "space_group": "P2_1/c", "property": "electronic permittivity and Born charges", "method": {"name": "HSE06 perturbation theory, with the ions held, on the structure from r²SCAN+U (U = 2.4 eV on Ni), in its magnetic order", "program": "dft", "known_error": "In our tests of HSE06 on 15 magnetic insulators, beside four in which it gave no value or didn't finish, the electronic permittivity was typically 6% from the measured one, and no crystal's mean error was much over 10%, except in two compounds of Eu, whose values were 20 and 51% too high."}, "notes": ["The indices and the reflectance, at normal incidence, hold well below the gap and above the vibrations, and the polarisability is by Clausius and Mossotti's relation. A single permittivity is a mean over directions, and the single index and the reflectance follow from the mean electronic permittivity. The principal indices are listed lowest first, and the birefringence is their spread.", "Tensors have x along a and y in the plane of a and b, and a Born tensor is that of the atom at its site's listed position, with a row for each direction of the field. An element's sites are numbered in the structure's order.", "The structure's stability wasn't tested in HSE06.", "The values leave out spin–orbit coupling.", "The remaining notes are on the crystal's structure and ground state.", "In our tests on oxides of divalent Mn or Ni, the gap in r²SCAN with a U was mostly too narrow, by up to 1.8 eV.", "r²SCAN+U can choose the wrong magnetic order, or give one to a crystal that really has none."], "values": {"electronic_permittivity": 3.19, "refractive_index": 1.79, "principal_refractive_indices": [1.776, 1.776, 1.806], "birefringence": 0.03, "reflectance_below_the_gap": 0.08, "electronic_polarisability_Å3_per_formula_unit": 25.3, "electronic_permittivity_tensor": [[3.19, 0, -0.05], [0, 3.15, 0], [-0.05, 0, 3.23]], "born_charges_e": [{"site": "Pb", "mean": 3.37, "tensor": [[3.55, 0.14, -0.16], [-0.08, 3.26, -0.24], [0.07, -0.1, 3.28]]}, {"site": "Ni1", "mean": 2.22, "tensor": [[2.3, -0.02, -0.1], [0.14, 2.12, -0.08], [-0.12, 0.14, 2.22]]}, {"site": "Ni2", "mean": 2.33, "tensor": [[2.43, 0.08, 0.1], [0.02, 2.28, 0], [0.07, 0.15, 2.27]]}, {"site": "P1", "mean": 3.66, "tensor": [[3.58, -0.31, -0.29], [0.41, 3.44, -0.22], [-0.26, 0.02, 3.97]]}, {"site": "P2", "mean": 3.81, "tensor": [[3.4, -0.32, 0.04], [0.34, 3.95, -0.17], [-0.3, -0.19, 4.07]]}, {"site": "O1", "mean": -1.73, "tensor": [[-2.17, 0.4, -0.08], [0.41, -1.14, 0.15], [-0.08, 0.18, -1.89]]}, {"site": "O2", "mean": -1.79, "tensor": [[-1.49, 0, 0.4], [-0.22, -2.03, 0.71], [0.53, 0.62, -1.85]]}, {"site": "O3", "mean": -1.88, "tensor": [[-2.25, -1.03, 0.03], [-1.03, -2.24, 0.06], [0.07, 0.16, -1.14]]}, {"site": "O4", "mean": -1.89, "tensor": [[-1.75, -0.08, -0.05], [-0.27, -1.46, -0.26], [-0.28, -0.31, -2.47]]}, {"site": "O5", "mean": -1.84, "tensor": [[-1.76, -0.16, -0.15], [-0.13, -2.22, -0.87], [-0.09, -0.74, -1.54]]}, {"site": "O6", "mean": -1.71, "tensor": [[-1.84, 0.35, 0.47], [0.11, -1.78, -0.48], [0.47, -0.46, -1.51]]}, {"site": "O7", "mean": -1.74, "tensor": [[-1.07, 0.15, -0.35], [0.25, -1.49, 0.06], [-0.1, -0.1, -2.65]]}]}, "structure": {"cell": {"a": 7.443, "b": 7.697, "c": 9.482, "beta": 112.26}, "sites": [["Pb", "2a", 0, 0, 0], ["Ni", "2b", 0.5, 0, 0], ["Ni", "4e", 0.3169, 0.1257, 0.4744], ["P", "4e", 0.1038, 0.0582, 0.7001], ["P", "4e", 0.3892, 0.7032, 0.1942], ["O", "4e", 0.1011, 0.5227, 0.8101], ["O", "4e", 0.1269, 0.1776, 0.5814], ["O", "4e", 0.1815, 0.6297, 0.178], ["O", "4e", 0.2333, 0.1187, 0.8631], ["O", "4e", 0.3478, 0.624, 0.6121], ["O", "4e", 0.4736, 0.5745, 0.1135], ["O", "4e", 0.5016, 0.2101, 0.1338]], "relaxed_in": "r²SCAN+U (U = 2.4 eV on Ni)", "starting_structure": "a calculated one from the Materials Project"}, "ground_state": {"method": "r²SCAN+U", "program": "dft", "energy_above_hull_meV_per_atom": 0, "magnetic_order": "antiferromagnetic"}, "run_times": {"this_property": ["HSE06 single point (44 atoms, 6 k-points, spin-polarised): 1.7 min on 16 vCPUs (Intel Xeon).", "HSE06 DFPT permittivity and Born charges with their ground state (44 atoms, 6 k-points, further k-points of its own for the field's response, spin-polarised): 12 min on 32 vCPUs (Intel Xeon).", "Together these used 7.1 vCPU-hours."]}}